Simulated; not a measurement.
{"formula": "LiVO3", "space_group": "C2/c", "property": "Bader charges", "method": {"name": "r²SCAN, with Bader's analysis of the density", "program": "our DFT code", "known_error": "In our tests on over 100 crystals, our DFT code's and VASP's mean charges of an element differed by 0.01 e in the median, and by about 0.3 e at most, in perchlorates, where our DFT code's match a calculation with all the electrons."}, "notes": ["Sites are numbered by element in the order of the structure's list, and are given only where an element's atoms differ by 0.05 e or more.", "A Bader charge is not an oxidation state: in a salt it's usually smaller, and in an alloy it also counts how the atoms share the space.", "Our own script averages the atoms' charges, and gives any maximum of the density on a bond between two like atoms of a non-metal or metalloid to those atoms.", "The remaining notes are on the crystal's structure and ground state.", "In a chromate or an alkali metal's vanadate, the gap in r²SCAN can be too wide, as four were by 15 to 23% in our tests."], "values": {"mean_charges_e": {"Li": 0.92, "V": 2.27, "O": -1.06}, "charges_of_unlike_sites_e": {"O1": -1.07, "O2": -1.15, "O3": -0.97}, "mean_basin_volumes_Å3": {"Li": 3.3, "V": 7.4, "O": 15.8}}, "structure": {"cell": {"a": 10.228, "b": 8.348, "c": 5.838, "beta": 111.24}, "sites": [["Li", "4e", 0, 0.0794, 0.25], ["Li", "4e", 0, 0.7214, 0.25], ["V", "8f", 0.2149, 0.4047, 0.2357], ["O", "8f", 0.1119, 0.1116, 0.6635], ["O", "8f", 0.1475, 0.4707, 0.9224], ["O", "8f", 0.1478, 0.2266, 0.221]], "relaxed_in": "r²SCAN", "starting_structure": "a calculated one from the Materials Project"}, "ground_state": {"method": "r²SCAN", "program": "our DFT code", "energy_above_hull_meV_per_atom": 0, "magnetic_order": "none"}, "run_times": {"this_property": ["Our DFT code, r²SCAN single point with Bader charges (20 atoms, 175 k-points): 10 s on 16 vCPUs (AMD EPYC)."]}}